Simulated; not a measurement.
{"formula": "PbCd2Ni6Te3O18", "space_group": "P6_3/m", "property": "orbital make-up of the electronic states", "method": {"name": "r²SCAN+U (U = 2.4 eV on Ni), with Löwdin's projections of the states", "program": "our DFT code", "known_error": "In our tests on eleven compounds of Cr to Ni, VASP's U, which acts on other orbitals than our DFT code's, gave the d states 1 to 9 points more of the valence edge, in one made the lowest empty state another band's, and moved the d states' centre up by up to 0.4 eV and the anion's p down by up to 0.6 in the five where those were compared, while another choice of orbitals often changes a share by 10 to 60% of itself."}, "notes": ["Our DFT code projects the states on free atoms' orbitals, made orthogonal by Löwdin's method, and our own script averages over energy, so counts and shares are approximate.", "A shell's centre is the mean energy of the middle 80% of its filled states, over all its element's atoms, and its marks are the means around their 10% and 90% points. Its count includes its share of the bonds, so a formally empty shell has one too.", "What a shell has below the lowest energy that is counted, as in the 2s bands of N, O and F, is left out, so its count can be short.", "In our tests against measurement (in arXiv:1505.05245 and arXiv:2007.11150), r²SCAN put the d states of Zn and Cd 1.6 to 3.2 eV too high.", "Energies are from the valence-band top, and states are counted down to −12 eV, or −17 for Pb 6s, Cd 4d and Te 5s. A shell may have gaps between its marks, so its centre is a mean and needn't be a level. Weight in a distant band can pull a mark far out, and the centre too.", "The U lowers the filled states of the shell that it acts on and raises the empty ones, so these figures depend on its size.", "The shares of the highest filled and the lowest empty state are means over any states that are degenerate with them. Those within 0.3 eV can differ, since a flatter band nearby can outweigh that state.", "These states are calculated without spin–orbit coupling, which would split Pb 6p and Te 5p.", "The remaining notes are on the crystal's structure and ground state.", "In our tests on oxides of divalent Mn or Ni, the gap in r²SCAN with a U was mostly too narrow, by up to 1.8 eV.", "r²SCAN+U can choose the wrong magnetic order, or give one to a crystal that really has none."], "caution": "Some of these results are doubtful; see the notes after them.", "structure": {"cell": {"a": 9.387, "c": 8.925}, "sites": [["Pb", "2b", 0, 0, 0], ["Cd", "4f", "1/3", "2/3", 0.064], ["Ni", "12i", 0.0094, 0.3585, 0.0887], ["Te", "6h", 0.3598, 0.3364, 0.25], ["O", "6h", 0.1283, 0.5485, 0.25], ["O", "6h", 0.2941, 0.1083, 0.25], ["O", "12i", 0.1015, 0.7963, 0.0919], ["O", "12i", 0.1237, 0.5174, 0.5894]], "relaxed_in": "r²SCAN+U (U = 2.4 eV on Ni)", "starting_structure": "a calculated one from the Materials Project"}, "values": {"filled_shells": {"Pb 6s": {"electrons_per_atom": 1.9, "centre_eV": -5.93, "lower_mark_eV": -7.5, "upper_mark_eV": -1.2}, "Pb 6p": {"electrons_per_atom": 0.8, "centre_eV": -3.37, "lower_mark_eV": -5.9, "upper_mark_eV": -1.3}, "Cd 4d": {"electrons_per_atom": 9.9, "centre_eV": -6.61, "lower_mark_eV": -7.3, "upper_mark_eV": -4.3}, "Ni 3d": {"electrons_per_atom": 8.2, "centre_eV": -2.51, "lower_mark_eV": -5.0, "upper_mark_eV": -0.7}, "Te 5s": {"electrons_per_atom": 0.7, "centre_eV": -9.91, "lower_mark_eV": -10.2, "upper_mark_eV": -6.9}, "Te 5p": {"electrons_per_atom": 1.3, "centre_eV": -5.68, "lower_mark_eV": -7.1, "upper_mark_eV": -2.8}, "O 2p": {"electrons_per_atom": 5.1, "centre_eV": -2.96, "lower_mark_eV": -6.3, "upper_mark_eV": -0.6}}, "shares_within_0.3_eV_of_the_valence_band_top_percent": {"O 2p": 71, "Ni 3d": 25, "Pb 6s": 1, "Cd 4d": 1, "the rest": 2}, "shares_within_0.3_eV_of_the_conduction_band_bottom_percent": {"O 2p": 30, "Te 5s": 19, "Pb 6p": 3, "Ni 3d": 2, "Pb 6s": 2, "the rest": 44}, "shares_of_the_highest_filled_state_percent": {"O 2p": 75, "Ni 3d": 21, "Cd 4d": 2, "Pb 6s": 1, "the rest": 1}, "shares_of_the_lowest_empty_state_percent": {"O 2p": 27, "Te 5s": 19, "Pb 6s": 3, "Ni 3d": 1, "the rest": 50}}, "ground_state": {"method": "r²SCAN+U", "program": "our DFT code", "energy_above_hull_meV_per_atom": 0, "magnetic_order": "antiferromagnetic"}, "notes_on_the_results": {"notes": ["The rest of the states lies in shells that aren't named, such as most elements' outer s, or in no orbital, as between the atoms. At the conduction-band bottom it is so large that the named shells are a poor description. Most metals' empty p shells aren't projected on, so their neighbours' counts and shares take in part of that weight."]}, "run_times": {"this_property": ["Our DFT code, r²SCAN+U single point with density of states (60 atoms, 3×3×3 k-mesh, 7×7×7 k-mesh for the density of states, spin-polarised): 16 min on 16 vCPUs (Intel Xeon)."]}}